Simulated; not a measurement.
{"material": "GaN with Ca on 8.33% of the cation sites and Si on 8.33% of the cation sites, stress-free", "wanted": "its permittivity, stiffness and piezoelectric constants", "series": ["Wurtzites with 4 Ca on cation sites and 4 Si on cation sites, in a cell of 48 formula units, stress-free: the host changes", "GaN with 4 X on cation sites and 4 Si on cation sites, in a cell of 48 formula units, stress-free: the element X changes", "GaN with 4 Ca on cation sites and 4 X on cation sites, in a cell of 48 formula units, stress-free: the element X changes", "GaN with n Ca on cation sites and n Si on cation sites, in a cell of 48 formula units, stress-free: the number n changes"], "method": "Plane-wave PAW DFT in our DFT code, at 0 K, in a neutral periodic cell of 48 formula units, Ga40Ca4Si4N48, with a smooth cutoff centred at 570 eV (510 in HSE06). Structures were searched with the learned potential PET-MAD, and relaxed on the forces of r²SCAN+rVV10. The cations are in one fixed quasi-random arrangement. The cell's a and c are relaxed, and it keeps its hexagonal shape. Values in r²SCAN, PBEsol, LDA and HSE06 are each relaxed again in that functional, on its own lattice. Gaps are between the last filled and the first empty level on four k-points that include Γ, after a search for lower electronic states. Optical permittivities and Born charges are by perturbation theory, on k-points that our DFT code refines. The ions' harmonic response, the stiffness and the Berry phases are by finite differences on a shifted 2×2×2 k-mesh, and in HSE06 on those four points.", "definitions": "Permittivities are relative and at fixed strain, stiffnesses are at fixed field, and piezoelectric constants are the proper ones. All are those of one domain, with no part from moving walls, hopping defects or a change of phase. Axis 3 is c, from a cation to the anion that it bonds along c, and the tensors are averaged about it. d33f = e33/C33 and e31f = e31 − e33·C13/C33 are a clamped film's, kt² = e33²/(e33² + ε₀·ε33·C33), and the sound speed is the longitudinal one at open circuit. The effective polar frequency is that at which one vibration with all the Born charges' strength would give the ions' part of the permittivity. The shifts are means along axis 3, for a field or a strain along it, and linearity is tested only there. Coordinations are Hoppe's effective ones.", "known_errors": ["Mean errors of r²SCAN+rVV10 against measurements at room temperature, with marks that were set beforehand: undoped wurtzites' stiffness, 5% on 15 values (mark 10%); undoped wurtzites' piezoelectric constants, 17% on 6 values (mark 20%); undoped wurtzites' static permittivity, 8% on 5 values (mark 15%); d33 in wurtzite alloys other than AlScN, 57% on 4 values (mark 30%), which misses; their gain in d33, 37% on 6 changes with doping (mark 50%); wurtzites' optical permittivity, 12% on 11 values (mark 10%) and 37% on 5 changes with doping (mark 50%), which misses.", "For GaN alone, the sizes were off by these amounts: static permittivity +0 to +1% (2 values); stiffness −2 to +5% (5 values); optical permittivity +1% (1 value).", "Most alloys' measured values are films' or resonators', and laboratories differ by up to about half, so that error may not all be the method's. Strained films, GaN's piezoelectric constants and hosts other than AlN, GaN and ZnO weren't checked against measurements.", "Against denser k-meshes, in three alloys, the semilocal permittivities, stiffnesses and e33 moved by 0.2% at most, and the shears' e by under 2%.", "In 8 polar cells VASP, along our DFT code's patterns of shifts, differed on average by 12.6% in the ions' part of ε33, 1.2% in e33 and 0.3% in C33.", "In 12 nitride alloys, the standard deviation between two or three quasi-random arrangements was 0 to 8% in e33, 1 to 12% in d33f and 0 to 5% in ε33."], "phases": {"wurtzite": {"static_permittivity_33": {"r²SCAN+rVV10": 11.01, "r²SCAN": 11.1, "PBEsol": 11.7, "LDA": 11.25, "HSE06": 10.72}, "static_permittivity_11": {"r²SCAN+rVV10": 10.08, "r²SCAN": 10.17, "PBEsol": 10.68, "LDA": 10.28, "HSE06": 9.8}, "optical_permittivity_33": {"r²SCAN+rVV10": 5.53, "r²SCAN": 5.52, "PBEsol": 6.04, "LDA": 5.86, "HSE06": 5.19}, "optical_permittivity_11": {"r²SCAN+rVV10": 5.38, "r²SCAN": 5.37, "PBEsol": 5.85, "LDA": 5.68, "HSE06": 5.06}, "e33_C_per_m2": {"r²SCAN+rVV10": 0.8, "r²SCAN": 0.73, "PBEsol": 0.77, "LDA": 0.84, "HSE06": 0.77}, "e31_C_per_m2": {"r²SCAN+rVV10": -0.4, "r²SCAN": -0.37, "PBEsol": -0.39, "LDA": -0.43, "HSE06": -0.38}, "e15_C_per_m2": {"r²SCAN+rVV10": -0.35, "r²SCAN": -0.31, "PBEsol": -0.33, "LDA": -0.36, "HSE06": -0.32}, "d33_pm_per_V": {"r²SCAN+rVV10": 3.4, "r²SCAN": 3.1, "PBEsol": 3.5, "LDA": 3.6, "HSE06": 3.2}, "d31_pm_per_V": {"r²SCAN+rVV10": -1.7, "r²SCAN": -1.5, "PBEsol": -1.7, "LDA": -1.8, "HSE06": -1.6}, "d15_pm_per_V": {"r²SCAN+rVV10": -4.2, "r²SCAN": -3.7, "PBEsol": -4.2, "LDA": -4.3, "HSE06": -3.6}, "d33f_pm_per_V": {"r²SCAN+rVV10": 2.33, "r²SCAN": 2.15, "PBEsol": 2.39, "LDA": 2.44, "HSE06": 2.23}, "e31f_C_per_m2": {"r²SCAN+rVV10": -0.65, "r²SCAN": -0.59, "PBEsol": -0.63, "LDA": -0.69, "HSE06": -0.61}, "thickness_coupling_kt2_percent": {"r²SCAN+rVV10": 1.9, "r²SCAN": 1.6, "PBEsol": 1.8, "LDA": 2.0, "HSE06": 1.8}, "C33_GPa": {"r²SCAN+rVV10": 343, "r²SCAN": 339, "PBEsol": 324, "LDA": 346, "HSE06": 343}, "C11_GPa": {"r²SCAN+rVV10": 320, "r²SCAN": 317, "PBEsol": 303, "LDA": 322, "HSE06": 324}, "C12_GPa": {"r²SCAN+rVV10": 128, "r²SCAN": 123, "PBEsol": 120, "LDA": 130, "HSE06": 125}, "C13_GPa": {"r²SCAN+rVV10": 105, "r²SCAN": 102, "PBEsol": 100, "LDA": 108, "HSE06": 103}, "C44_GPa": {"r²SCAN+rVV10": 83, "r²SCAN": 84, "PBEsol": 79, "LDA": 83, "HSE06": 87}, "sound_speed_along_c_km_per_s": {"r²SCAN+rVV10": 7.91, "r²SCAN": 7.88, "PBEsol": 7.7, "LDA": 7.86, "HSE06": 7.92}, "gap_eV": {"r²SCAN+rVV10": 2.02, "r²SCAN": 2.01, "PBEsol": 1.56, "LDA": 1.78, "HSE06": 2.92}, "lattice_constants_A": {"r²SCAN+rVV10": [3.201, 5.211], "r²SCAN": [3.208, 5.222], "PBEsol": [3.206, 5.219], "LDA": [3.176, 5.173], "HSE06": [3.209, 5.214]}, "what_explains_them_in_r²SCAN+rVV10": {"c_over_a": 1.628, "mean_u": 0.377, "least_and_most_buckling_of_a_column_A": [0.47, 0.77], "volume_per_cation_site_A3": 23.12, "density_g_per_cm3": 5.587, "by_element": {"Ga": {"coordination": 3.9, "bond_A": 1.944, "bader_charge_e": 1.66, "born_charge_11_33_e": [2.65, 2.78], "shift_against_N_pm_per_MV_per_cm": 0.26, "shift_against_N_pm_per_percent_of_strain": 0.74}, "Ca": {"coordination": 4.0, "bond_A": 2.232, "bader_charge_e": 1.44, "born_charge_11_33_e": [2.16, 2.27], "shift_against_N_pm_per_MV_per_cm": 0.24, "shift_against_N_pm_per_percent_of_strain": 2.34}, "Si": {"coordination": 3.9, "bond_A": 1.79, "bader_charge_e": 3.12, "born_charge_11_33_e": [3.19, 3.26], "shift_against_N_pm_per_MV_per_cm": 0.15, "shift_against_N_pm_per_percent_of_strain": 0.58}, "N": {"coordination": 3.7, "bond_A": 1.928, "bader_charge_e": -1.76, "born_charge_11_33_e": [-2.65, -2.78]}}, "largest_shear_stress_that_the_held_shape_leaves_GPa": 0.3, "effective_polar_frequency_11_33_per_cm": [534, 517], "ions'_part_of_the_permittivity_33": {"linear": 5.47, "between fields of ±1 MV/cm": 5.47}, "with_the_ions_clamped": {"e33_C_per_m2": -0.82, "C33_GPa": 436}, "ions'_part_of_e33_C_per_m2": {"linear": 1.62, "between strains of ±0.5%": 1.61}}}}, "changes": {"from": "GaN, stress-free", "the wurtzite phase's static permittivity along c": {"r²SCAN+rVV10": 0.47, "r²SCAN": 0.47, "PBEsol": 0.51, "LDA": 0.55, "HSE06": 0.44, "methods_agree_on_the_sign": "yes"}, "the wurtzite phase's e33, in C/m²": {"r²SCAN+rVV10": 0.01, "r²SCAN": 0.0, "PBEsol": 0.02, "LDA": 0.03, "HSE06": 0.0, "methods_agree_on_the_sign": "too close to tell"}, "the wurtzite phase's d33 with its plane clamped, in pm/V": {"r²SCAN+rVV10": 0.37, "r²SCAN": 0.33, "PBEsol": 0.43, "LDA": 0.46, "HSE06": 0.31, "methods_agree_on_the_sign": "yes"}, "the wurtzite phase's thickness coupling kt², in %": {"r²SCAN+rVV10": 0.3, "r²SCAN": 0.2, "PBEsol": 0.3, "LDA": 0.3, "HSE06": 0.2, "methods_agree_on_the_sign": "yes"}, "the wurtzite phase's C33, in GPa": {"r²SCAN+rVV10": -61, "r²SCAN": -60, "PBEsol": -58, "LDA": -63, "HSE06": -58, "methods_agree_on_the_sign": "yes"}}, "r²SCAN+rVV10_structure_of_the_wurtzite_phase": {"cell_A": [[9.603, 0.0, 0.0], [0.0, 11.088, 0.0], [0.0, 0.0, 10.422]], "fractional_positions": {"Ga": "0.9993 0.9986 0.0000; 0.1658 0.2489 0.9959; 0.9999 0.1683 0.2491; 0.1624 0.4138 0.2520; 0.0002 0.9996 0.5007; 0.1673 0.2537 0.5008; 0.9971 0.1682 0.7492; 0.1671 0.4146 0.7425; 0.0027 0.4986 0.9968; 0.1683 0.7493 0.0054; 0.9973 0.6629 0.2533; 0.1655 0.9161 0.2498; 0.9998 0.5010 0.5017; 0.1559 0.7506 0.4992; 0.9990 0.6673 0.7503; 0.1600 0.9170 0.7562; 0.3327 0.9956 0.9966; 0.4997 0.2561 0.0042; 0.3319 0.1692 0.2457; 0.4986 0.4175 0.2498; 0.4953 0.2516 0.4969; 0.3331 0.1599 0.7535; 0.3286 0.5011 0.0103; 0.4980 0.7421 0.0037; 0.5056 0.9195 0.2522; 0.5095 0.7480 0.4948; 0.5005 0.9128 0.7522; 0.8321 0.2587 0.9959; 0.6660 0.1685 0.2548; 0.6678 0.9985 0.5044; 0.8340 0.2490 0.4979; 0.6665 0.1693 0.7434; 0.8360 0.4194 0.7471; 0.6698 0.5023 0.0021; 0.8349 0.7473 0.9976; 0.8303 0.9191 0.2567; 0.6691 0.5017 0.4961; 0.8348 0.7513 0.5012; 0.6733 0.6688 0.7460; 0.8399 0.9141 0.7479", "Ca": "0.3337 0.0041 0.5020; 0.5017 0.4109 0.7543; 0.3334 0.6701 0.7497; 0.6680 0.0061 0.9860", "Si": "0.3338 0.6598 0.2547; 0.3281 0.4973 0.4935; 0.8356 0.4182 0.2515; 0.6701 0.6631 0.2540", "N": "0.9965 0.0003 0.1883; 0.1637 0.2524 0.1835; 0.0012 0.1691 0.4361; 0.1716 0.4252 0.4367; 0.9998 0.0055 0.6875; 0.1655 0.2470 0.6890; 0.9959 0.1679 0.9393; 0.1691 0.4161 0.9360; 0.9871 0.4930 0.1924; 0.1797 0.7382 0.2000; 0.9947 0.6621 0.4365; 0.1469 0.9061 0.4283; 0.0018 0.4996 0.6873; 0.1443 0.7610 0.6799; 0.0037 0.6634 0.9438; 0.1636 0.9144 0.9473; 0.3349 0.9975 0.1899; 0.5021 0.2526 0.1921; 0.3292 0.1922 0.4242; 0.4896 0.4283 0.4394; 0.3293 0.9935 0.7152; 0.4954 0.2252 0.6750; 0.3352 0.1678 0.9438; 0.4980 0.4254 0.9740; 0.3276 0.5087 0.2021; 0.5028 0.7258 0.2034; 0.3327 0.6528 0.4283; 0.5194 0.9051 0.4310; 0.3166 0.4909 0.6534; 0.5241 0.7567 0.6739; 0.3302 0.6627 0.9644; 0.4822 0.8981 0.9377; 0.6699 0.0039 0.2014; 0.8311 0.2683 0.1919; 0.6665 0.1693 0.4404; 0.8352 0.4156 0.4216; 0.6713 0.9995 0.6956; 0.8347 0.2546 0.6833; 0.6650 0.1998 0.9253; 0.8358 0.4238 0.9366; 0.6839 0.5066 0.2021; 0.8184 0.7430 0.1935; 0.6734 0.6634 0.4214; 0.8342 0.9169 0.4430; 0.6873 0.5095 0.6754; 0.8369 0.7496 0.6862; 0.6674 0.6653 0.9386; 0.8556 0.9028 0.9306"}}, "run_times": ["one phase's search with PET-MAD, and its r²SCAN+rVV10 relaxations in our DFT code, 2 runs (96 atoms): 148 to 157 s each on 8 vCPUs (AMD EPYC).", "r²SCAN+rVV10 relaxations and responses to fields and strains, for 1 phase, in our DFT code (96 atoms): 104 s on one H200.", "the phases relaxed again in r²SCAN, in our DFT code, with steps from PET-MAD (96 atoms): 50 s on 8 vCPUs (AMD EPYC).", "r²SCAN relaxations and responses to fields and strains, for 1 phase, in our DFT code (96 atoms): 68 s on one H200.", "the phases relaxed again in PBEsol, in our DFT code, with steps from PET-MAD (96 atoms): 48 s on 8 vCPUs (AMD EPYC).", "PBEsol relaxations and responses to fields and strains, for 1 phase, in our DFT code (96 atoms): 73 s on one H200.", "the phases relaxed again in LDA, in our DFT code, with steps from PET-MAD (96 atoms): 56 s on 8 vCPUs (AMD EPYC).", "LDA relaxations and responses to fields and strains, for 1 phase, in our DFT code (96 atoms): 61 s on one H200.", "HSE06 relaxations and responses to fields and strains, for 1 phase, in our DFT code (96 atoms): 208 s on one H200."]}